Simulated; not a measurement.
{"formula": "ZnB9N", "space_group": "R-3m", "property": "surface energy and band edges", "of": {"face": "(1 0 -1 1)", "termination": "3 B, with B at 0.19 Å beneath it as cut"}, "method": {"name": "r²SCAN on a slab, with HSE06 for the band edges that are marked so", "program": "dft", "known_error": "In our tests on ten faces, ionisation energies were on average 0.4 eV off in HSE06 and 0.8 in r²SCAN, and up to 1.1 and 1.7 too low (MgO), and seven faces' affinities 0.3 and 0.4 eV off on average, and up to 0.9 and 1.2; the surface energy is untested."}, "notes": ["The band edges given are the crystal's own.", "Broken B–B and B–N bonds may be left dangling, and a face that rebonds can have a far lower energy and other band edges.", "The surface stress is rough: in our test on one face of a metal, it went from 0.8 to 1.9 N/m with the mesh and the thickness.", "The cut breaks 16.1 B–B (1.76 Å) and 5.4 B–N (1.53 Å) bonds per nm², for the two new faces together.", "The slab is bare and stoichiometric. A learned potential (PET-OMat) chose its cut and starting positions, from which r²SCAN relaxed it, with its middle held. A reconstruction may have been missed."], "caution": "Some of these results are doubtful; see the notes after them.", "structure": {"cell": {"a": 5.459, "c": 19.951}, "sites": [["Zn", "6c", 0, 0, 0.1938], ["B", "18h", 0.1077, 0.8923, 0.536], ["B", "18h", 0.1085, 0.8915, 0.067], ["B", "18h", 0.1564, 0.8436, 0.6834], ["N", "6c", 0, 0, 0.2972]], "relaxed_in": "r²SCAN", "starting_structure": "a guess, made by putting other elements into another crystal's structure, and relaxing or resizing it with learned potentials", "slab": {"atoms": 110, "thickness_A": 23.0, "surface_cell": {"a": 5.46, "b": 7.36, "gamma": 111.8}}}, "values": {"surface_energy_J_per_m2": 2.39, "ionisation_energy_eV": 4.58, "electron_affinity_eV": 3.82, "ionisation_energy_hse06_eV": 4.77, "electron_affinity_hse06_eV": 3.49, "work_function_eV": 4.85, "gap_at_face_eV": 0.0, "tensile_surface_stress_averaged_over_directions_N_per_m": -0.2, "outer_atoms_move_out_from_slab_middle_A": {"B": -0.26}}, "ground_state": {"method": "r²SCAN", "program": "dft", "energy_above_hull_meV_per_atom": 1, "magnetic_order": "none"}, "notes_on_the_results": {"notes": ["The face has states of its own at the Fermi level. Moments or a larger reconstruction could open a gap and lower the energy.", "In the slab's middle the Fermi level lies 0.3 eV under the crystal's gap. In a thick crystal, charge would pass between the face and the inside and bend the bands, so the ionisation energy and the affinity may be too low by about as much.", "HSE06 was run on a mesh that is coarse for a slab with no gap, so its band edges are less sure.", "The remaining notes are on the crystal's structure and ground state.", "At its size, the gap in r²SCAN is typically 20 to 40% too narrow, by our tests, and can be under half the real one."]}, "run_times": {"this_property": ["The learned potential PET-OMat, first guess at the structure, which DFT may not use (22 atoms): 9 s on 4 vCPUs (AMD EPYC).", "The learned potential PET-OMat, screening and relaxations of candidate slabs, 4 runs: from 1.9 min (at most 128 atoms, 1 face) to 14 min (at most 128 atoms, 11 faces) on 16 vCPUs (AMD EPYC), summing to 27 min.", "r²SCAN relaxation in a fixed cell, 9 runs (cell with vacuum): from 19 s (66 atoms, 9 k-points, 7 steps) to 4.2 min (110 atoms, 49 k-points, 8 steps) on 16 vCPUs, summing to 10 min.", "r²SCAN single point, 11 runs: from 13 s (44 atoms, 16 k-points, cell with vacuum) to 2.7 min (66 atoms, 100 k-points, cell with vacuum) on 16 vCPUs, summing to 11 min.", "r²SCAN single point (22 atoms, 192 k-points): 51 s on 4 vCPUs (Intel Xeon).", "HSE06 single point with band energies (22 atoms, 108 k-points, bands at 2 k-points): 20 s on 16 vCPUs (AMD EPYC).", "r²SCAN single point with band energies, 2 runs (22 atoms, bands at 1 k-point): 9 s (50 k-points) and 13 s (108 k-points) on 4 vCPUs (Intel Xeon).", "HSE06 single point, 2 runs (16 k-points, cell with vacuum): 2.0 min (44 atoms) and 2.5 min (66 atoms) on 16 vCPUs (Intel Xeon).", "Together these used 14 vCPU-hours.", "These runs were for 3 cuts of its faces together."]}}